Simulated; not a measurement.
{"material": "amorphous SiO₂/largely crystalline HfO₂ with an oxide layer of 75% Li and 25% Al", "family": "dipole layers between amorphous silica and largely crystalline hafnia", "design": {"dopant": "Al", "codopant": "Li", "share": 75}, "added_cations_1e14_per_cm2": {"Al": 1.81, "Li": 5.44}, "method": "Learned potentials made this structure. NEP89 quenched the two films, and PET-MAD relaxed them, and then, with every mass set to 25 u, melted the middle of the stack at 5000 K, held it at 3200 K for 4.5 ps, cooled it to 1400 K in 9 ps and then to 100 K, and relaxed it. r²SCAN at 500 eV (PAW, Γ point, dipole correction) then relaxed it for up to 12 steps, towards 0.12 eV/Å. Atoms tagged 0 stayed where the potentials put them, and those tagged 2 moved as one body. The undoped stacks' and crystalline oxides' values were calculated beforehand in the DFT code, with the same PAW files. A threshold shift is the vacuum step of a blank, which is the same stack with a layer of HfO₂, less this stack's.", "check_against_measurements": "This method missed its check: for six elements, differences between mean shifts were 0.32 V off, where 0.25 was allowed and predicting no change gives 0.44. That supports a large change's direction, and not its size. The other quantities are unchecked. Measured with Al alone, in other stacks: +40 mV for each 10¹⁴/cm² (Suarez-Segovia et al., IEEE Electron Device Letters), and +0.12 V for 0.56 nm of its oxide (Zheng et al., IEEE Transactions on Electron Devices, 2022). No measured shift was compared for Li.", "limits": "There is no silicon channel, gate metal or fixed charge, and the layer was put at the interface by hand. The potentials have no explicit long-range electrostatics. PET-MAD's energies favour large dipoles more than r²SCAN's do, so it probably exaggerates differences between layers. The slab's free faces can set its gap. The melt's height is fixed by an assumed volume for each oxide, which the added thickness mostly repeats.", "note": "This is one small glass. Its step scatters from glass to glass by 0.6 to 1.2 V, depending on the layer, so only the mean of many is a prediction. A state's shares are as the DFT code divides it among the atoms, and another division would give other shares.", "zero_of_the_shifts": "The blank only adds HfO₂ to HfO₂, which should shift nothing, yet its vacuum step lies 0.26 ± 0.05 V from that of the stack with no layer, for an unknown cause. So the zero of these shifts is unsure by about that much, and those from the blank were mostly more negative than the measured ones.", "threshold_shift_of_all_cells_V": {"mean": -0.633, "standard_error": 0.081, "cells": 126, "mean_from_the_stack_with_no_layer": -0.372}, "r2SCAN": {"vacuum_step_hafnia_less_silica_eV": -0.514, "slab_gap_eV": 4.044, "highest_filled_state_shares": {"O": 0.93, "Si": 0.05, "Hf": 0.0, "Li": 0.02, "Al": 0.0}, "lowest_empty_state_shares": {"O": 0.65, "Si": 0.29, "Hf": 0.02, "Li": 0.04, "Al": 0.0}, "threshold_shift_V": -0.462, "largest_force_left_eV_per_angstrom": 0.185, "dopants": {"Al": {"effective_coordination_number": 3.95, "oxygen_bond_angstrom": 1.748, "share_of_its_oxygens_on_Si": 0.62, "share_of_its_oxygens_on_Hf": 0.62}, "Li": {"effective_coordination_number": 3.02, "oxygen_bond_angstrom": 1.929, "share_of_its_oxygens_on_Si": 0.42, "share_of_its_oxygens_on_Hf": 0.68}}, "Si_O_Si_bridges": 43, "oxygens_on_one_Si": 10, "O_O_bonds": 0}, "structure_from_the_learned_potentials": {"cell_angstrom": [10.5, 10.5, 28.0], "elements": "O O O O O O Si O Si Si Si O O O O O Si Si Si O O O O O O Si Si Si O O O Si O O O O Si O O O O Si O O O O Si Si O O Si Si O O Si O O O O O Si Si Si Si O O O Si O O O Si O O Hf O O Hf O Hf O O O Hf O Hf O O O O Hf O Hf Hf Hf Hf O O O O O O Hf O O O Hf O Hf O O O O Hf O O Hf Hf O O O Hf O O Hf O Hf O O O Hf Hf O O O Hf Hf O O O O Hf O O Li O Li Li O O Li Li Al O Li O O Al", "tags": "10111001101101000101001001100010000101111001000010001111001111100101010121112212222122111221211121121122211112112222121221122112211122122111222111111111111111", "positions_angstrom": [[7.958, 2.454, 10.217], [5.072, 6.774, 6.728], [3.647, 4.48, 11.014], [8.37, 4.334, 12.142], [1.305, 8.418, 12.088], [7.881, 7.636, 6.391], [1.552, 8.604, 6.734], [7.28, 6.091, 13.664], [4.022, 5.745, 10.092], [4.148, 9.952, 6.566], [7.839, 9.699, 11.473], [5.487, 6.338, 10.309], [2.979, 3.093, 6.635], [3.809, 2.142, 12.084], [3.766, 5.393, 8.458], [9.77, 1.144, 8.823], [4.413, 2.364, 6.867], [5.625, 10.125, 13.845], [8.202, 1.289, 9.227], [3.181, 7.042, 10.742], [1.189, 4.68, 8.217], [5.832, 3.13, 6.559], [8.97, 1.234, 15.125], [2.469, 7.542, 7.598], [9.342, 5.638, 5.67], [1.683, 6.978, 11.479], [3.27, 0.637, 12.06], [9.357, 4.074, 6.117], [6.7, 7.83, 8.583], [0.802, 9.751, 7.597], [0.919, 6.752, 10.077], [0.252, 5.694, 9.078], [4.373, 0.968, 6.019], [9.897, 6.681, 8.078], [2.63, 5.498, 6.135], [7.931, 5.964, 9.991], [3.447, 0.871, 9.02], [7.314, 3.583, 14.434], [0.765, 9.774, 10.084], [5.751, 4.14, 12.406], [9.529, 6.649, 12.01], [7.42, 2.819, 6.839], [1.883, 1.278, 8.837], [3.557, 4.013, 13.797], [0.444, 3.66, 6.029], [4.423, 2.023, 8.455], [1.805, 4.212, 6.76], [0.62, 0.262, 8.836], [6.805, 10.122, 12.667], [3.784, 10.035, 8.159], [9.432, 7.019, 6.538], [6.34, 7.835, 7.005], [7.32, 8.179, 11.157], [10.046, 4.692, 10.175], [6.854, 7.136, 10.022], [1.676, 5.95, 12.729], [8.34, 2.939, 5.431], [7.462, 1.465, 7.772], [1.768, 5.185, 15.424], [3.616, 0.176, 10.499], [4.196, 3.703, 12.378], [8.949, 5.455, 11.116], [1.261, 6.227, 14.305], [3.541, 6.37, 7.183], [8.438, 3.956, 7.515], [7.739, 10.386, 10.002], [2.795, 9.296, 5.861], [7.105, 4.532, 13.204], [5.598, 9.187, 6.441], [0.965, 10.199, 15.407], [0.24, 7.899, 5.994], [0.56, 9.793, 11.69], [7.904, 3.267, 20.551], [4.088, 10.18, 13.101], [2.647, 10.314, 18.434], [6.133, 6.608, 16.714], [7.903, 10.268, 20.552], [4.065, 1.513, 21.048], [6.456, 3.33, 17.022], [1.4, 6.762, 22.144], [7.948, 1.515, 22.508], [10.432, 6.764, 20.75], [10.431, 3.264, 20.752], [8.004, 3.43, 18.41], [2.695, 5.013, 22.52], [1.4, 3.262, 22.144], [8.908, 8.382, 19.037], [0.659, 7.147, 17.122], [8.851, 1.576, 18.924], [7.947, 5.014, 22.507], [6.654, 3.261, 22.138], [3.854, 1.546, 18.907], [9.317, 5.013, 21.036], [2.309, 6.845, 18.399], [5.158, 4.959, 17.36], [8.055, 10.221, 18.371], [0.254, 1.512, 22.564], [8.894, 8.314, 14.427], [1.387, 2.503, 15.336], [5.508, 1.512, 22.569], [3.838, 4.924, 18.925], [9.63, 9.899, 17.124], [1.4, 10.261, 22.144], [0.253, 5.014, 22.566], [2.654, 6.766, 20.562], [3.677, 6.746, 16.962], [10.258, 5.256, 16.839], [9.164, 5.09, 18.822], [2.536, 3.192, 18.433], [10.43, 10.262, 20.753], [5.772, 1.041, 14.594], [1.404, 1.475, 17.989], [5.178, 10.262, 20.756], [6.654, 6.761, 22.137], [2.695, 1.516, 22.521], [5.507, 8.511, 22.569], [4.943, 8.39, 16.995], [9.318, 1.513, 21.036], [8.749, 6.583, 16.739], [2.652, 3.267, 20.561], [7.905, 6.766, 20.551], [7.642, 6.832, 18.352], [6.631, 8.677, 18.07], [2.695, 8.515, 22.518], [4.067, 8.512, 21.047], [6.835, 0.756, 17.209], [7.238, 1.96, 15.548], [5.507, 5.012, 22.569], [7.946, 8.514, 22.506], [9.375, 3.364, 16.861], [0.115, 1.328, 16.211], [10.374, 8.554, 15.693], [0.253, 8.511, 22.566], [5.178, 3.262, 20.756], [9.452, 9.894, 11.963], [6.654, 10.261, 22.138], [9.318, 8.512, 21.036], [1.534, 7.768, 14.667], [3.999, 8.504, 18.884], [3.638, 3.531, 16.708], [5.179, 6.761, 20.755], [4.065, 5.012, 21.048], [2.652, 10.268, 20.562], [1.55, 8.722, 18.744], [2.628, 9.521, 14.884], [3.727, 10.038, 16.758], [10.428, 8.521, 18.266], [9.249, 2.907, 11.243], [1.626, 0.442, 12.253], [10.152, 5.925, 14.599], [3.139, 8.744, 9.7], [4.976, 1.194, 17.294], [2.64, 3.671, 15.217], [5.591, 8.886, 14.916], [6.91, 7.403, 15.075], [6.59, 5.084, 18.772], [1.339, 4.849, 18.168], [8.908, 6.78, 13.632]]}, "structure_after_r2SCAN": {"cell_angstrom": [10.5, 10.5, 28.0], "elements": "O O O O O O Si O Si Si Si O O O O O Si Si Si O O O O O O Si Si Si O O O Si O O O O Si O O O O Si O O O O Si Si O O Si Si O O Si O O O O O Si Si Si Si O O O Si O O O Si O O Hf O O Hf O Hf O O O Hf O Hf O O O O Hf O Hf Hf Hf Hf O O O O O O Hf O O O Hf O Hf O O O O Hf O O Hf Hf O O O Hf O O Hf O Hf O O O Hf Hf O O O Hf Hf O O O O Hf O O Li O Li Li O O Li Li Al O Li O O Al", "tags": "10111001101101000101001001100010000101111001000010001111001111100101010121112212222122111221211121121122211112112222121221122112211122122111222111111111111111", "positions_angstrom": [[7.971, 2.379, 10.312], [5.072, 6.774, 6.728], [3.56, 4.562, 10.964], [8.305, 4.244, 12.217], [1.158, 8.427, 12.102], [7.881, 7.636, 6.391], [1.552, 8.604, 6.734], [7.149, 6.239, 13.423], [3.962, 5.834, 10.08], [4.148, 9.952, 6.566], [7.838, 9.699, 11.371], [5.381, 6.53, 10.309], [2.979, 3.093, 6.635], [3.696, 2.254, 12.07], [3.766, 5.393, 8.458], [9.77, 1.144, 8.823], [4.413, 2.364, 6.867], [5.654, 10.272, 13.735], [8.202, 1.289, 9.227], [3.126, 7.127, 10.761], [1.189, 4.68, 8.217], [5.832, 3.13, 6.559], [9.04, 1.604, 14.778], [2.469, 7.542, 7.598], [9.342, 5.638, 5.67], [1.611, 7.025, 11.455], [3.233, 0.729, 12.051], [9.357, 4.074, 6.117], [6.7, 7.83, 8.583], [0.802, 9.751, 7.597], [0.911, 6.758, 10.044], [0.252, 5.694, 9.078], [4.373, 0.968, 6.019], [9.897, 6.681, 8.078], [2.63, 5.498, 6.135], [7.742, 5.773, 10.026], [3.447, 0.871, 9.02], [6.958, 3.89, 14.498], [0.746, 9.779, 10.082], [5.712, 4.169, 12.214], [9.481, 6.504, 11.86], [7.42, 2.819, 6.839], [1.883, 1.278, 8.837], [3.604, 4.222, 13.743], [0.444, 3.66, 6.029], [4.423, 2.023, 8.455], [1.805, 4.212, 6.76], [0.62, 0.262, 8.836], [6.744, 10.15, 12.486], [3.784, 10.035, 8.159], [9.432, 7.019, 6.538], [6.34, 7.835, 7.005], [7.434, 8.14, 11.095], [10.001, 4.648, 10.067], [6.855, 7.096, 10.01], [1.601, 5.948, 12.661], [8.34, 2.939, 5.431], [7.462, 1.465, 7.772], [1.546, 5.098, 15.299], [3.657, 0.234, 10.513], [4.138, 3.804, 12.309], [8.877, 5.25, 11.052], [1.171, 6.236, 14.219], [3.541, 6.37, 7.183], [8.438, 3.956, 7.515], [7.718, 10.344, 9.89], [2.795, 9.296, 5.861], [6.96, 4.656, 13.124], [5.598, 9.187, 6.441], [0.795, 10.14, 14.947], [0.24, 7.899, 5.994], [0.525, 9.847, 11.675], [7.873, 3.464, 20.392], [4.086, 10.309, 13.084], [2.657, 10.464, 18.242], [6.118, 6.786, 16.562], [7.872, 10.465, 20.392], [4.034, 1.71, 20.889], [6.276, 3.392, 17.029], [1.369, 6.959, 21.984], [7.916, 1.712, 22.349], [10.401, 6.961, 20.59], [10.4, 3.461, 20.592], [7.9, 3.617, 18.284], [2.664, 5.21, 22.36], [1.369, 3.459, 21.985], [8.913, 8.59, 18.867], [0.652, 7.24, 17.013], [8.826, 1.773, 18.76], [7.916, 5.212, 22.347], [6.624, 3.459, 21.979], [3.821, 1.718, 18.748], [9.286, 5.21, 20.877], [2.287, 7.004, 18.252], [5.098, 5.146, 17.216], [8.093, 10.409, 18.194], [0.223, 1.71, 22.405], [8.762, 8.4, 14.175], [1.546, 2.385, 14.96], [5.477, 1.709, 22.41], [3.779, 5.113, 18.764], [9.618, 10.031, 16.851], [1.37, 10.459, 21.985], [0.222, 5.211, 22.406], [2.623, 6.963, 20.403], [3.654, 6.893, 16.814], [10.164, 5.405, 16.781], [9.102, 5.291, 18.655], [2.47, 3.333, 18.282], [10.399, 10.459, 20.594], [5.948, 1.216, 14.367], [1.403, 1.608, 17.673], [5.147, 10.46, 20.597], [6.623, 6.959, 21.978], [2.664, 1.713, 22.361], [5.476, 8.709, 22.41], [4.92, 8.555, 16.832], [9.286, 1.71, 20.877], [8.766, 6.922, 16.602], [2.621, 3.464, 20.402], [7.874, 6.964, 20.392], [7.603, 7.065, 18.198], [6.618, 8.898, 17.91], [2.664, 8.712, 22.359], [4.036, 8.709, 20.887], [6.893, 0.934, 17.004], [7.308, 2.188, 15.447], [5.476, 5.21, 22.41], [7.916, 8.711, 22.346], [9.082, 3.632, 16.634], [0.208, 1.274, 15.815], [10.23, 8.504, 15.483], [0.222, 8.708, 22.407], [5.147, 3.46, 20.597], [9.411, 10.009, 11.904], [6.623, 10.458, 21.979], [9.287, 8.71, 20.876], [1.528, 7.742, 14.615], [4.007, 8.712, 18.719], [3.566, 3.679, 16.58], [5.148, 6.959, 20.595], [4.034, 5.209, 20.888], [2.621, 10.466, 20.403], [1.54, 8.897, 18.579], [2.556, 9.465, 14.771], [3.543, 10.039, 16.494], [10.429, 8.685, 18.056], [8.543, 2.385, 11.983], [1.613, 0.477, 12.204], [10.036, 6.132, 14.504], [3.57, 8.815, 9.887], [5.159, 1.777, 17.347], [2.617, 3.714, 15.066], [5.637, 9.059, 14.818], [6.87, 7.564, 14.896], [6.545, 5.3, 18.6], [1.255, 4.948, 18.043], [8.802, 6.859, 13.403]]}, "run_times": ["melt and quench of 2 cells with the learned potential PET-MAD, 64 runs (158 atoms): 1,994 to 8,509 s each on 4 vCPUs (AMD EPYC, Intel Xeon).", "r²SCAN relaxation, 126 runs (158 atoms): 89 to 1,089 s each on 16 vCPUs (AMD EPYC, Intel Xeon).", "HSE06 single point, 4 runs (158 atoms): 384 to 628 s each on 16 vCPUs (AMD EPYC, Intel Xeon)."]}